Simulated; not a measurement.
{"formula": "BaYSe2F", "space_group": "P4/mmm", "property": "relaxed structure and formation energy", "method": {"name": "r²SCAN+rVV10", "program": "dft"}, "notes": ["A learned potential took the relaxation's first steps, and DFT finished it. No distortion of lower symmetry was looked for, except any that an order of spins or orbitals brings, so the crystal may be unstable against one.", "The hull is built from a list of measured and predicted phases of these elements, in the same method. Most of those were relaxed by a learned potential and then loosely by DFT, which in a few left the potential's cell as it was.", "In our tests the cohesive energies of 22 transition metals missed by 0.4 eV per atom on average, and a compound carries its elements' errors in proportion.", "Our list of phases has no other structure of this formula, so none was compared.", "The gap in r²SCAN+rVV10 is typically 20 to 30% too narrow, by our tests."], "structure": {"cell": {"a": 5.564, "c": 4.335}, "sites": [["Ba", "1a", 0, 0, 0], ["Y", "1d", 0.5, 0.5, 0.5], ["Se", "2e", 0, 0.5, 0.5], ["F", "1c", 0.5, 0.5, 0]], "relaxed_in": "r²SCAN+rVV10", "before_relaxation": {"source": "a calculated one from the Alexandria database", "space_group": "P4/mmm", "cell": {"a": 5.617, "c": 4.404}, "sites": [["Ba", "1a", 0, 0, 0], ["Y", "1d", 0.5, 0.5, 0.5], ["Se", "2e", 0, 0.5, 0.5], ["F", "1c", 0.5, 0.5, 0]]}}, "values": {"formation_energy_eV_per_atom": -2.882, "energy_above_hull_meV_per_atom": 53, "cohesive_energy_eV_per_atom": 5.45, "band_gap_eV": 1.94, "gap_is_direct": false, "least_direct_gap_eV": 2.18, "density_g_per_cm3": 4.99, "volume_Å3_per_atom": 26.84, "magnetic_order": "none", "dimensions_of_bonding": 3, "is_polar": false, "nearest_neighbours_Å": {"Y–F": 2.17, "Y–Se": 2.78, "Ba–Se": 3.53}, "neighbours": {"Ba": "8 Se at 3.53 Å [BaSe₈ cube]", "Y": "2 F at 2.17 Å (180° apart) and 4 Se at 2.78 Å [YF₂Se₄ octahedron]", "Se": "2 Y at 2.78 Å (180° apart) and 4 Ba at 3.53 Å", "F": "2 Y at 2.17 Å (180° apart)"}, "shortest_distances_of_other_pairs_Å": {"Ba–F": 3.93}, "lowest_mixture_of_other_formulas": [{"formula": "BaY2Se4", "space_group": "Pnma", "share_of_atoms": 0.467, "formation_energy_eV_per_atom": -2.323, "structure_is_from": "the Materials Project"}, {"formula": "BaSe", "space_group": "Fm-3m", "share_of_atoms": 0.267, "formation_energy_eV_per_atom": -2.395, "structure_is_from": "the Materials Project"}, {"formula": "YF3", "space_group": "Pnma", "share_of_atoms": 0.267, "formation_energy_eV_per_atom": -4.542, "structure_is_from": "the Materials Project"}], "energy_above_that_mixture_meV_per_atom": 53}, "notes_on_the_results": {"notes": ["Through its 8 Se, Ba shares faces with 2 Ba, edges with 4 Ba and 8 Y, and corners with 8 Ba. Through its 4 Se and 2 F, Y shares edges with 8 Ba, and corners with 6 Y (Y–F/Se–Y 180°).", "The formation energy is relative to bcc Ba, hcp Y (ferromagnetic in r²SCAN+rVV10, unlike the real metal; the moments lower that metal by about 40 meV per Y atom), trigonal Se and F₂ molecules.", "No moments survive from a start with parallel spins.", "The band gap is indirect, from A to Γ. The least direct gap lies at Γ."], "on_the_method": {"known_error": "On compounds with a large volume per atom in our tests, it missed measured formation enthalpies by 0.06 eV per atom and volumes by 1.7% on average. Its competing phases and elements may have used any of our builds. Put on one zero, their energies agreed within 0.13 meV per atom in nine of ten, but about one magnetic run in fifty ended in another state."}}, "run_times": {"relaxation_and_ground_state": ["The learned potential PET-MAD, first guess at the structure, which DFT may not use (5 atoms): 10 s on 4 vCPUs (AMD EPYC).", "r²SCAN+rVV10 single point, 2 runs (5 atoms): 6 s (72 k-points, spin-polarised) and 9 s (300 k-points) on 4 vCPUs (Intel Xeon).", "r²SCAN+rVV10 relaxation (5 atoms, 72 k-points, 5 steps): 10 s on 4 vCPUs (Intel Xeon).", "r²SCAN+rVV10 single point with band energies, 2 runs (5 atoms, 72 k-points): 8 s (bands at 6 k-points) and 12 s (bands at 55 k-points) on 4 vCPUs (Intel Xeon).", "Together these used 3.7 vCPU-minutes."]}}